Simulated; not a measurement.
{"formula": "Ti2RhPt6", "space_group": "C2/m", "property": "Bader charges", "method": {"name": "r²SCAN, with Bader's analysis of the density", "program": "our DFT code", "known_error": "In our tests on over 100 crystals, our DFT code's and VASP's mean charges of an element differed by 0.01 e in the median, and by about 0.3 e at most, in perchlorates, where our DFT code's match a calculation with all the electrons."}, "notes": ["Sites are numbered by element in the order of the structure's list, and are given only where an element's atoms differ by 0.05 e or more.", "A Bader charge is not an oxidation state: in a salt it's usually smaller, and in an alloy it also counts how the atoms share the space.", "Our own script averages the atoms' charges, and gives any maximum of the density on a bond between two like atoms of a non-metal or metalloid to those atoms.", "Electrons between the atoms, as in an electride, count as an atom's unless the density has a maximum there.", "The values leave out spin–orbit coupling."], "values": {"mean_charges_e": {"Ti": 1.64, "Rh": -0.23, "Pt": -0.51}, "charges_of_unlike_sites_e": {"Pt1": -0.65, "Pt2": -0.46, "Pt3": -0.42}, "mean_basin_volumes_Å3": {"Ti": 8.8, "Rh": 14.7, "Pt": 17.1}}, "structure": {"cell": {"a": 11.869, "b": 3.84, "c": 6.238, "beta": 108.26}, "sites": [["Ti", "4i", 0.4429, 0, 0.6816], ["Rh", "2a", 0, 0, 0], ["Pt", "4i", 0.1027, 0, 0.6655], ["Pt", "4i", 0.2167, 0, 0.3388], ["Pt", "4i", 0.3335, 0, 0.9899]], "relaxed_in": "r²SCAN", "starting_structure": "a calculated one from the Alexandria database"}, "ground_state": {"method": "r²SCAN", "program": "our DFT code", "energy_above_hull_meV_per_atom": 67, "magnetic_order": "none"}, "run_times": {"this_property": ["Our DFT code, r²SCAN single point with Bader charges (9 atoms, 784 k-points): 23 s on 16 vCPUs (AMD EPYC)."]}}